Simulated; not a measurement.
{"formula": "Zr2N", "space_group": "P-3m1", "property": "magnetic ground state among collinear orders", "method": {"name": "r²SCAN", "program": "dft", "known_error": "On metals with no moment on V to Ni or in an f shell in our tests, it told rightly whether a magnet has a net moment or is an antiferromagnet in 4 of 7, gave moments to 7 of 18 that have no magnetic order, and made weak magnets' moments several times too large. Its competing phases and elements may have used any of our builds. Put on one zero, their energies agreed within 0.13 meV per atom in nine of ten, but about one magnetic run in fifty ended in another state."}, "notes": ["The moments are spins alone, and a site's is that within a sphere whose radius is about 0.4 of its atom's shortest bond."], "caution": "Some of these results are doubtful; see the notes after them.", "structure": {"cell": {"a": 3.28, "c": 5.266}, "sites": [["Zr", "2d", "1/3", "2/3", 0.2412], ["N", "1a", 0, 0, 0]], "relaxed_in": "r²SCAN", "starting_structure": "a calculated one from the Alexandria database"}, "values": {"magnetic_order": "ferromagnetic", "kind_of_order_is_decided_in_this_method": false, "net_moment_μB_per_formula_unit": 0.53, "magnetisation_T": 0.13, "site_moments_μB": {"Zr": 0.08}, "spin_polarisation_at_fermi_level_percent": -41, "list_of_orders": [{"order": "parallel spins", "energy_meV_per_magnetic_atom": 0}, {"order": "no moments", "energy_meV_per_magnetic_atom": 6.7}]}, "ground_state": {"method": "r²SCAN", "program": "dft", "energy_above_hull_meV_per_atom": 38}, "notes_on_the_results": {"notes": ["By their coarse meshes of k-points, the list's energies can be several meV off.", "The polarisation is averaged over about 0.1 eV, and is negative since it favours the minority spin.", "The crystal lies 38 meV per atom above another structure of this formula, one from the Materials Project in space group P4_2/mnm.", "The magnetic order is undecided, since a rougher run with opposed spins, which are slight within the atomic spheres, ended near or below parallel spins and wasn't followed up. The values are for the lowest of the other states. The pairs that N bridges at over 140° are Zr–N–Zr at 4.56 Å (180°). DFT often gives a metal weak moments that the real one lacks, so this one's may not be real.", "No state is clearly lower than this one, of those found from seven collinear starts. The list's distances and energies, per Zr, are from rougher runs with fewer k-points, on the structure relaxed from parallel spins. With the two compared states relaxed and with the full k-points, the best other state lies 4.5 meV per Zr higher. One rougher run, whose opposed spins are slight within the atomic spheres, ended 2.2 meV per Zr above parallel spins, and isn't counted among the other states. So parallel spins may lead by less or not at all."]}}